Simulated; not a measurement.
{"formula": "Fe3Si", "space_group": "Fm-3m", "property": "the elastic constants, and the bulk, shear and Young's moduli, in a hybrid", "method": {"name": "small strains in a hybrid, starting from the crystal as relaxed in HSEsol", "program": "dft", "run_in": "HSEsol", "in_general": "The crystal is strained slightly along each independent direction, in the hybrid that relaxed it and its own magnetic order. Each cell's atoms are relaxed on a coarse k-mesh, and r²SCAN's change of stress on a fine one corrects for that, except in a magnetic or correlated insulator, or where a strain nearly closes r²SCAN's gap. The moduli are Hill's means at 0 K. The DFT code relaxes the crystal and each strained cell's atoms, and gives the stresses. Our own scripts combine them and fit the constants.", "caveats": ["Those differ slightly, which adds to the error of any difference between the runs, and can by itself fail a check."]}, "caution": "Some of these results are doubtful; see the notes after them.", "values": {"bulk_modulus_in_GPa": null, "shear_modulus_in_GPa": null, "Young's_modulus_in_GPa": null}, "structure": {"cell": {"a": 5.679}, "sites": [["Fe", "4a", 0, 0, 0], ["Fe", "8c", 0.25, 0.25, 0.25], ["Si", "4b", 0.5, 0.5, 0.5]], "relaxed_in": "HSEsol", "starting_structure": "a measured one from the Crystallography Open Database"}, "notes_on_the_results": {"notes": ["There are no reliable elastic constants in HSEsol. A strained cell lies 27.4 meV per atom lower than it would if its stress were linear in the strain, so the stresses give no reliable elastic constants. That can happen where a strain lets an open shell's orbitals or spins settle into another state, or where the crystal is near an instability.", "A linear fit to the stresses all the same gives, in GPa, C₁₁ = 193, C₁₂ = 138, C₄₄ = −81.7 (atoms relaxed under strains of about 2%). By those the crystal would be mechanically unstable. These numbers may be far off, and don't count as results."]}, "run_times": {"this_calculation": ["r²SCAN relaxation in a fixed cell for the elastic constants, 3 runs (4 atoms, 18×18×18 k-mesh, spin-polarised): from 8 s (1 step) to 53 s (3 steps) on 16 vCPUs (AMD EPYC), summing to 1.9 min.", "HSEsol relaxation in a fixed cell for the elastic constants, 3 runs (4 atoms, 8×8×8 k-mesh, spin-polarised): from 26 s (1 step) to 4.1 min (5 steps) on 16 vCPUs (AMD EPYC), summing to 8.0 min.", "r²SCAN single point for the elastic constants, 5 runs (4 atoms, spin-polarised): from 4 s (8×8×8 k-mesh) to 6 s (9×9×9 k-mesh) on 4 vCPUs (AMD EPYC), summing to 27 s.", "r²SCAN single point for the elastic constants (4 atoms, 18×18×18 k-mesh, spin-polarised): 18 s on 4 vCPUs (AMD EPYC).", "r²SCAN single point for the elastic constants, 2 runs (4 atoms, 18×18×18 k-mesh, spin-polarised): 42 to 48 s each on 16 vCPUs.", "HSEsol single point for the elastic constants, 2 runs (4 atoms, 9×9×9 k-mesh, spin-polarised): 4.0 to 5.5 min each on 16 vCPUs (AMD EPYC).", "Together these used 5.6 vCPU-hours."]}}